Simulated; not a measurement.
{"formula": "CsAg2Cl3", "space_group": "Immm", "property": "relaxed structure and formation energy", "method": {"name": "r²SCAN+rVV10", "program": "dft"}, "notes": ["A learned potential took the relaxation's first steps, and DFT finished it. No distortion of lower symmetry was looked for, except any that an order of spins or orbitals brings, so the crystal may be unstable against one.", "The hull is built from a list of measured and predicted phases of these elements, in the same method. Most of those were relaxed by a learned potential and then loosely by DFT, which in a few left the potential's cell as it was.", "In our tests the cohesive energies of 22 transition metals missed by 0.4 eV per atom on average, and a compound carries its elements' errors in proportion.", "A label such as Cl1 counts that element's sites, in the structure's order.", "The formation energy is relative to bcc Cs, fcc Ag and Cl₂ molecules.", "r²SCAN+rVV10 puts Cu's and Ag's filled d levels too high, so such a compound's gap is typically 1 to 2 eV too narrow, and can close."], "values": {"formation_energy_eV_per_atom": -1.229, "energy_above_hull_meV_per_atom": 7, "cohesive_energy_eV_per_atom": 3.07, "band_gap_eV": 2.02, "gap_is_direct": false, "least_direct_gap_eV": 2.67, "density_g_per_cm3": 4.58, "volume_Å3_per_atom": 27.5, "magnetic_order": "none", "dimensions_of_bonding": 3, "is_polar": false, "nearest_neighbours_Å": {"Ag–Cl": 2.56, "Cs–Cl": 3.53}, "neighbours": {"Cs": "8 Cl (4 at 3.53 and 4 at 3.54 Å) [CsCl₈ cube]", "Ag": "5 Cl (1 at 2.56, 2 at 2.63 and 2 at 2.78 Å) [AgCl₅ trigonal bipyramid]", "Cl1": "2 Ag at 2.56 Å (180° apart) and 4 Cs at 3.54 Å", "Cl2": "4 Ag (2 at 2.63 and 2 at 2.78 Å) and 2 Cs at 3.53 Å"}, "shortest_distances_of_other_pairs_Å": {"Ag–Ag": 3.89}, "lowest_mixture_of_other_formulas": [{"formula": "CsAgCl2", "space_group": "Cmcm", "share_of_atoms": 0.667, "formation_energy_eV_per_atom": -1.518, "structure_is_from": "the Materials Project"}, {"formula": "AgCl", "space_group": "Fm-3m", "share_of_atoms": 0.333, "formation_energy_eV_per_atom": -0.673, "structure_is_from": "the Materials Project"}], "energy_above_that_mixture_meV_per_atom": 7}, "structure": {"cell": {"a": 4.416, "b": 5.539, "c": 13.489}, "sites": [["Cs", "2a", 0, 0, 0], ["Ag", "4i", 0, 0, 0.3099], ["Cl", "2c", 0.5, 0.5, 0], ["Cl", "4j", 0.5, 0, 0.2042]], "relaxed_in": "r²SCAN+rVV10", "before_relaxation": {"source": "a calculated one, made by putting other elements into a structure from the Materials Project or the Crystallography Open Database and relaxing it with the learned potential PET-OMat", "space_group": "Immm", "cell": {"a": 4.598, "b": 5.612, "c": 13.719}, "sites": [["Cs", "2a", 0, 0, 0], ["Ag", "4i", 0, 0, 0.3095], ["Cl", "2c", 0.5, 0.5, 0], ["Cl", "4j", 0.5, 0, 0.2101]]}}, "notes_on_the_results": {"notes": ["Through its 5 Cl, Ag shares edges with 4 Ag, and corners with 5 Ag (Ag–Cl–Ag 114 to 180°). That count leaves out Cs.", "Another structure of this formula, one built by analogy with a form of CsAg₂I₃, in space group Pnma, lies 35 meV per atom above the crystal.", "No moments survive from a start with parallel spins.", "The band gap is indirect, from the zone-boundary point k = (0.5, 0.5, 0) to Γ. The least direct gap lies at Γ. Here k is in the reciprocal axes of the conventional cell."], "on_the_method": {"known_error": "On compounds with a large volume per atom in our tests, it missed measured formation enthalpies by 0.06 eV per atom and volumes by 1.7% on average. Its competing phases and elements may have used any of our builds. Put on one zero, their energies agreed within 0.13 meV per atom in nine of ten, but about one magnetic run in fifty ended in another state."}}, "run_times": {"relaxation_and_ground_state": ["The learned potential PET-MAD, first guess at the structure, which DFT may not use (6 atoms): 13 s on 4 vCPUs (AMD EPYC).", "r²SCAN+rVV10 single point, 2 runs (6 atoms): 6 s (48 k-points, spin-polarised) and 7 s (240 k-points) on 4 vCPUs (AMD EPYC).", "r²SCAN+rVV10 relaxation (6 atoms, 48 k-points, 4 steps): 8 s on 4 vCPUs (AMD EPYC).", "r²SCAN+rVV10 single point with band energies, 2 runs (6 atoms, 64 k-points): 6 s (bands at 18 k-points) and 9 s (bands at 79 k-points) on 4 vCPUs (AMD EPYC).", "Together these used 3.3 vCPU-minutes."]}}